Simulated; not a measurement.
{"formula": "C14H14N2O6Sn", "space_group": "C2/c", "property": "electric field gradients and quadrupole couplings", "method": {"name": "r²SCAN+rVV10", "program": "dft", "known_error": "In our tests on 74 crystals, 83 quadrupole couplings of various elements lay typically 10% from the measured ones, and within 25% four times in five, though small ones can be far off."}, "notes": ["The gradients are for atoms at rest. Vzz is the tensor's principal value of largest size. A coupling is the size of eQVzz/h, for the isotope's tabulated quadrupole moment Q (Stone, IAEA, INDC(NDS)-0833, 2021). A site's number counts its element's sites in the structure's order.", "Spin–orbit coupling is left out, which can move the gradients at and beside Sn. In our tests it moved some heavy elements' by next to nothing, and Bi's in Bi₂Se₃ by over half.", "Our tests had no ²H, and no ¹⁴N in a molecule. Where water or a CH₃, NH₃ or NH₄ group turns, a measured coupling is an average, and can be far smaller.", "The remaining notes are on the crystal's structure and ground state.", "In a crystal of molecules, the gap in r²SCAN+rVV10 was typically 35 to 45% narrower than by G₀W₀ in our tests."], "caution": "Some of these results are doubtful; see the notes after them.", "structure": {"cell": {"a": 9.101, "b": 13.156, "c": 12.755, "beta": 109.1}, "sites": [["N", "8f", 0.2008, 0.1197, 0.1759], ["H", "8f", 0.0474, 0.434, 0.5735], ["H", "8f", 0.0682, 0.1788, 0.8914], ["H", "8f", 0.1087, 0.1629, 0.4704], ["H", "8f", 0.1029, 0.4244, 0.3807], ["H", "8f", 0.1782, 0.0612, 0.4059], ["H", "8f", 0.1736, 0.0351, 0.6848], ["H", "8f", 0.2667, 0.184, 0.4183], ["Sn", "4e", 0, 0.1841, 0.25], ["C", "8f", 0.0513, 0.4192, 0.8991], ["C", "8f", 0.093, 0.319, 0.8857], ["C", "8f", 0.1356, 0.4974, 0.8747], ["C", "8f", 0.1585, 0.1429, 0.4064], ["C", "8f", 0.2192, 0.303, 0.8473], ["C", "8f", 0.2312, 0.3012, 0.1699], ["C", "8f", 0.2397, 0.0246, 0.1624], ["O", "8f", 0.014, 0.2408, 0.908], ["O", "8f", 0.1167, 0.3113, 0.2068], ["O", "8f", 0.1973, 0.125, 0.8522]], "relaxed_in": "r²SCAN+rVV10", "starting_structure": "a measured one from the Crystallography Open Database"}, "values": {"sites": {"N": {"Vzz_1e21_V_per_m2": -7.61, "asymmetry": 0.23, "Vzz_axis": "at 57° to its shortest bond (to C)", "isotope": "14N", "quadrupole_coupling_size_MHz": 3.76, "highest_NQR_line_MHz": 3.04}, "H1": {"Vzz_1e21_V_per_m2": 2.86, "asymmetry": 0.05, "isotope": "2H", "quadrupole_coupling_size_MHz": 0.198, "highest_NQR_line_MHz": 0.151}, "H2": {"Vzz_1e21_V_per_m2": 2.34, "asymmetry": 0.22, "isotope": "2H", "quadrupole_coupling_size_MHz": 0.162, "highest_NQR_line_MHz": 0.13}, "H3": {"Vzz_1e21_V_per_m2": 2.85, "asymmetry": 0.02, "isotope": "2H", "quadrupole_coupling_size_MHz": 0.197, "highest_NQR_line_MHz": 0.149}, "H4": {"Vzz_1e21_V_per_m2": 2.85, "asymmetry": 0.06, "isotope": "2H", "quadrupole_coupling_size_MHz": 0.197, "highest_NQR_line_MHz": 0.15}, "H5": {"Vzz_1e21_V_per_m2": 2.79, "asymmetry": 0.02, "isotope": "2H", "quadrupole_coupling_size_MHz": 0.193, "highest_NQR_line_MHz": 0.146}, "H6": {"Vzz_1e21_V_per_m2": 2.81, "asymmetry": 0.1, "isotope": "2H", "quadrupole_coupling_size_MHz": 0.194, "highest_NQR_line_MHz": 0.151}, "H7": {"Vzz_1e21_V_per_m2": 2.83, "asymmetry": 0.02, "isotope": "2H", "quadrupole_coupling_size_MHz": 0.196, "highest_NQR_line_MHz": 0.148}, "Sn": {"Vzz_1e21_V_per_m2": -48.6, "asymmetry": 0.08}, "C1": {"Vzz_1e21_V_per_m2": 2.86, "asymmetry": 0.25}, "C2": {"Vzz_1e21_V_per_m2": -3.39, "asymmetry": 0.33}, "C3": {"Vzz_1e21_V_per_m2": 3.57, "asymmetry": 0.1}, "C4": {"Vzz_1e21_V_per_m2": 0.81, "asymmetry": 0.26}, "C5": {"Vzz_1e21_V_per_m2": -1.26, "asymmetry": 0.58}, "C6": {"Vzz_1e21_V_per_m2": 3.46, "asymmetry": 0.44}, "C7": {"Vzz_1e21_V_per_m2": 2.49, "asymmetry": 0.97}, "O1": {"Vzz_1e21_V_per_m2": 13.7, "asymmetry": 0.53, "isotope": "17O", "quadrupole_coupling_size_MHz": 8.48, "highest_NQR_line_MHz": 2.42}, "O2": {"Vzz_1e21_V_per_m2": 10.9, "asymmetry": 0.68, "isotope": "17O", "quadrupole_coupling_size_MHz": 6.76, "highest_NQR_line_MHz": 1.89}, "O3": {"Vzz_1e21_V_per_m2": -12.7, "asymmetry": 0.45, "isotope": "17O", "quadrupole_coupling_size_MHz": 7.88, "highest_NQR_line_MHz": 2.28}}}, "ground_state": {"method": "r²SCAN+rVV10", "program": "dft", "energy_above_hull_meV_per_atom": 212, "magnetic_order": "none"}, "notes_on_the_results": {"notes": ["By Löwdin's projections, N's p orbital along the axis of Vzz holds 1.54 electrons, and the two across it 1.18 each on average. These counts move charge from anions to cations, so they compare only between sites with like neighbours, and to about 0.03 electron. In our tests such counts followed large changes of a gradient, but not always those of about 10%.", "Where the asymmetry is near 1, Vzz's sign and axis say little.", "The remaining notes are on the crystal's structure and ground state.", "Its volume ends 7% smaller than in the measured structure from which it began. The calculation leaves out thermal and zero-point expansion."]}, "run_times": {"this_property": ["r²SCAN+rVV10 single point with electric field gradients (74 atoms, 63 k-points): 19 s on 16 vCPUs (AMD EPYC).", "r²SCAN+rVV10 single point (74 atoms, 63 k-points): 29 s on 16 vCPUs (AMD EPYC).", "Together these used 13 vCPU-minutes."]}}